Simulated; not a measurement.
{"title": "The residual resistivity of Mo (bcc) with Ge on sites of Mo, 12.0 for each 100 of all its sites", "composition, at.%": {"Mo": 88.0, "Ge": 12.0}, "the perfect crystal": "Mo (bcc), Im-3m (229)", "series": ["The residual resistivity of Mo (bcc) with Ge on sites of Mo", "The residual resistivity of Mo (bcc) with defects, about 12 for each 100 of all the crystal's sites", "The residual resistivity of metals with Ge on sites of the host, about 12 for each 100 of all the crystal's sites"], "method": "The Kubo–Greenwood formula, summed by our own script on the levels and velocities of plane-wave PAW DFT in VASP 6.6.1, in r²SCAN, PBEsol and LDA, all on structures that PBEsol relaxed at 400 eV on 2×2×2 k-points. Each method has one self-consistent run on each cell, on 8 other inequivalent k-points, at 400 eV, with a Gaussian smearing of 0.1 eV and the PBE PAW datasets Ge and Mo. The runs have no spin, and no moments were tried. A periodic cell conducts perfectly by itself, so each one's conductivity, as a mean over directions, was summed with an added scattering rate η of 0.1 to 0.5 eV (a Lorentzian's half width), and fitted to 1/(ρ + aη) + cη. The result is the cells' mean ρ, and the extrapolation is our own. The atoms are at rest, so it leaves out phonons, as well as grain boundaries, surfaces, spin–orbit coupling and localisation beyond the cell.", "structures found by": "Three supercells of different shapes each had 200 Mo sites. In each, 24 random Mo atoms were replaced by Ge. Each cell was shaken and relaxed on the learned potential PET-MAD, and PBEsol then relaxed its atoms and its cell. The disorder is frozen in, and wasn't annealed. We didn't calculate whether the crystal would hold so much, or would hold it in this form, so a real film may instead have other defects, clusters or a second phase.", "our tests": "We compared about 680 of our results with about 3 defects for each 100 sites, in PBEsol, with the dilute limit by another method and program, which they needn't match exactly. In hosts with ample carriers, about 530 defects with no spin gave a median of 0.99 times that limit, with four fifths between 0.78 and 1.22 times, and all between 0.3 and 2.5. Another 70 weak scatterers, whose limit is under 5 µΩ·cm, gave 0.8 to 2.3 times, and 34 that were run with spin 0.2 to 1.9. In semimetals and other hosts with few carriers, 46 gave 0.1 to 3.3 times. That leaves out the cases that we call unresolved and ten whose guests lay in another place, and no larger amount was compared. The functionals share these errors, so their spread is no bound on them.", "lab check": "This method narrowly passed its lab check on crystals. r²SCAN (or PBEsol, for three with moments) was off by a factor of 1.32 on average, where our limit for passing is 1.35, against the measured residual resistivities of 21 crystals with 2 to 26% of vacancies or solutes. It gave 0.6 to 1.3 times the measured value, but 3.5 times for one nitride whose perfect crystal is unstable. It put in the right order all ten pairs that differ only in amount, and whose measured values differ by over 20%. None had interstitials or exchanged atoms, and none was of NiAl, TiN, Ru, Mo, Rh or Ir.", "results": {"r²SCAN": {"the residual resistivity, in µΩ·cm": 95.2, "the same from each cell alone, µΩ·cm": [105, 93.8, 86.7], "the same from η of 0.2 to 0.6 eV, µΩ·cm": 96.3, "the same for the perfect crystal, which should give zero, µΩ·cm": 0.1, "states at the Fermi level, per eV and atom": 0.55, "the perfect crystal's states there": 0.52}, "PBEsol": {"the residual resistivity, in µΩ·cm": 90.2, "the same from each cell alone, µΩ·cm": [98.4, 89.2, 83.1], "the same from η of 0.2 to 0.6 eV, µΩ·cm": 91.3, "the same for the perfect crystal, which should give zero, µΩ·cm": 0.1, "states at the Fermi level, per eV and atom": 0.59, "the perfect crystal's states there": 0.57}, "LDA": {"the residual resistivity, in µΩ·cm": 88.7, "the same from each cell alone, µΩ·cm": [96.8, 87.5, 81.7], "the same from η of 0.2 to 0.6 eV, µΩ·cm": 89.6, "the same for the perfect crystal, which should give zero, µΩ·cm": 0.1, "states at the Fermi level, per eV and atom": 0.6, "the perfect crystal's states there": 0.57}}, "the methods' range, as % of their mean": 7, "the resistivity over the number of defects for each 100 of all the sites, µΩ·cm": {"r²SCAN": 7.9, "PBEsol": 7.5, "LDA": 7.4}, "each element's rough share of the states at the Fermi level within the atoms' spheres, in r²SCAN, %": {"Mo": 97, "Ge": 3}, "the relaxed cells, in PBEsol": {"density, g/cm³": 10.2, "the perfect crystal's density, g/cm³": 10.5, "swelling over the perfect crystal with as many sites, % by volume (unsure by 0.5 points or more)": -0.7, "the largest principal strain of any cell against the perfect crystal, at equal volumes, % (unsure by up to 2 points)": 0.2, "rms move of the atoms from their sites, Å": 0.05, "shortest and typical distance from an atom of the first element to the nearest of the second, Å": {"Ge–Ge": [2.71, 3.05], "Ge–Mo": [2.61, 2.67], "Mo–Mo": [2.6, 2.66]}}, "the first cell": {"vectors, Å": [[-3.113, -6.222, -12.481], [3.121, -12.439, 6.236], [-13.988, -1.545, 4.67]], "atoms, Å": [["Ge", -1.55, -14.08, -7.85], ["Ge", -12.46, -12.45, -6.17], ["Ge", -12.45, -18.63, 0.04], ["Ge", -9.34, -15.56, -3.06], ["Ge", -13.92, -13.93, -1.59], ["Ge", -9.34, -9.35, -6.28], ["Ge", -1.62, -7.83, -7.84], ["Ge", 0.02, -12.42, -3.11], ["Ge", -6.21, -15.55, 3.11], ["Ge", 0.02, -12.42, 0.06], ["Ge", -13.98, -7.65, -1.61], ["Ge", -12.4, -9.39, -0.04], ["Ge", -3.07, -6.22, -3.2], ["Ge", -3.1, -12.42, 3.12], ["Ge", -12.48, -9.27, 3.15], ["Ge", -10.8, -10.92, 4.73], ["Ge", -3.09, -6.21, 0.05], ["Ge", -6.21, -12.51, 6.23], ["Ge", -9.42, -6.25, 3.03], ["Ge", -6.16, -6.21, 3.11], ["Ge", -1.55, -1.56, -1.56], ["Ge", -9.29, -12.41, 9.27], ["Ge", -6.22, -9.23, 6.15], ["Ge", -1.62, -7.79, 4.67], ["Mo", -9.36, -18.65, -3.16], ["Mo", -7.76, -17.1, -4.69], ["Mo", -6.27, -15.58, -6.23], ["Mo", -6.24, -18.68, -3.16], ["Mo", -4.63, -17.1, -4.69], ["Mo", -3.13, -15.56, -6.23], ["Mo", -1.51, -17.09, -4.68], ["Mo", -13.99, -14.02, -4.64], ["Mo", -13.98, -17.09, -1.57], ["Mo", -12.39, -15.58, -3.14], ["Mo", -10.86, -13.98, -4.65], ["Mo", -9.38, -12.45, -6.27], ["Mo", -7.73, -10.88, -7.79], ["Mo", -6.23, -9.33, -9.35], ["Mo", -4.66, -7.76, -10.97], ["Mo", -10.88, -17.12, -1.53], ["Mo", -7.75, -13.98, -4.68], ["Mo", -6.24, -12.42, -6.23], ["Mo", -4.66, -10.91, -7.79], ["Mo", -3.15, -9.36, -9.38], ["Mo", -7.75, -17.12, -1.56], ["Mo", -6.25, -15.55, -3.11], ["Mo", -4.66, -13.99, -4.72], ["Mo", -3.12, -12.44, -6.24], ["Mo", -1.55, -10.88, -7.81], ["Mo", -4.66, -17.1, -1.58], ["Mo", -3.13, -15.54, -3.12], ["Mo", -1.55, -13.98, -4.74], ["Mo", -0.03, -15.46, -3.11], ["Mo", -15.53, -9.3, -6.23], ["Mo", -13.99, -7.79, -7.8], ["Mo", -14.01, -10.87, -4.68], ["Mo", -12.4, -9.37, -6.24], ["Mo", -10.92, -7.76, -7.82], ["Mo", -12.39, -12.43, -3.17], ["Mo", -10.87, -10.88, -4.65], ["Mo", -7.75, -7.76, -7.82], ["Mo", -6.24, -6.2, -9.38], ["Mo", -12.42, -15.54, -0.02], ["Mo", -10.92, -13.98, -1.55], ["Mo", -9.3, -12.46, -3.11], ["Mo", -7.76, -10.89, -4.67], ["Mo", -6.25, -9.33, -6.23], ["Mo", -4.64, -7.79, -7.84], ["Mo", -3.17, -6.21, -9.34], ["Mo", -10.87, -17.07, 1.57], ["Mo", -9.31, -15.55, -0.04], ["Mo", -7.75, -13.97, -1.55], ["Mo", -6.19, -12.43, -3.12], ["Mo", -4.65, -10.89, -4.69], ["Mo", -3.15, -9.35, -6.24], ["Mo", -7.78, -17.12, 1.54], ["Mo", -6.19, -15.56, 0.01], ["Mo", -4.65, -13.99, -1.59], ["Mo", -3.08, -12.41, -3.11], ["Mo", -1.55, -10.88, -4.69], ["Mo", -3.1, -15.55, -0.02], ["Mo", -1.57, -14.0, -1.56], ["Mo", 0.0, -15.5, -0.01], ["Mo", -13.97, -7.78, -4.67], ["Mo", -12.48, -6.25, -6.26], ["Mo", -14.0, -10.93, -1.58], ["Mo", -12.44, -9.32, -3.1], ["Mo", -10.9, -7.77, -4.68], ["Mo", -9.36, -6.25, -6.25], ["Mo", -12.39, -12.38, 0.0], ["Mo", -10.84, -10.9, -1.58], ["Mo", -9.32, -9.32, -3.16], ["Mo", -7.76, -7.77, -4.66], ["Mo", -6.23, -6.21, -6.26], ["Mo", -4.68, -4.66, -7.82], ["Mo", -12.4, -15.55, 3.13], ["Mo", -10.92, -14.0, 1.55], ["Mo", -9.31, -12.43, 0.01], ["Mo", -7.75, -10.88, -1.56], ["Mo", -6.2, -9.32, -3.11], ["Mo", -4.65, -7.79, -4.72], ["Mo", -3.12, -6.18, -6.23], ["Mo", -9.28, -15.53, 3.08], ["Mo", -7.8, -13.98, 1.54], ["Mo", -6.21, -12.43, -0.01], ["Mo", -4.64, -10.88, -1.57], ["Mo", -3.09, -9.29, -3.13], ["Mo", -1.47, -7.79, -4.73], ["Mo", -4.66, -13.99, 1.5], ["Mo", -3.09, -12.42, 0.03], ["Mo", -1.54, -10.86, -1.57], ["Mo", 0.01, -9.35, -3.09], ["Mo", -1.54, -14.02, 1.56], ["Mo", 1.59, -14.0, 1.6], ["Mo", -15.56, -6.19, -3.2], ["Mo", -12.41, -6.18, -3.14], ["Mo", -10.85, -7.77, -1.59], ["Mo", -9.29, -6.2, -3.1], ["Mo", -7.76, -4.68, -4.71], ["Mo", -12.4, -12.41, 3.12], ["Mo", -10.84, -10.9, 1.57], ["Mo", -9.31, -9.33, -0.03], ["Mo", -7.76, -7.77, -1.56], ["Mo", -6.18, -6.2, -3.12], ["Mo", -4.68, -4.65, -4.72], ["Mo", -10.9, -13.99, 4.66], ["Mo", -9.29, -12.43, 3.12], ["Mo", -7.76, -10.89, 1.56], ["Mo", -6.21, -9.32, 0.01], ["Mo", -4.64, -7.77, -1.57], ["Mo", -1.54, -4.62, -4.72], ["Mo", -9.31, -15.53, 6.22], ["Mo", -7.82, -14.0, 4.66], ["Mo", -6.17, -12.44, 3.14], ["Mo", -4.67, -10.88, 1.52], ["Mo", -3.1, -9.3, -0.02], ["Mo", -1.49, -7.76, -1.57], ["Mo", -4.61, -14.03, 4.69], ["Mo", -1.54, -10.85, 1.55], ["Mo", -0.01, -9.37, 0.01], ["Mo", -1.49, -13.99, 4.69], ["Mo", -0.03, -12.46, 3.09], ["Mo", -12.39, -12.42, 6.27], ["Mo", -14.0, -4.65, -1.57], ["Mo", -14.04, -7.76, 1.53], ["Mo", -12.42, -6.19, 0.01], ["Mo", -10.89, -4.68, -1.56], ["Mo", -10.96, -7.81, 1.5], ["Mo", -9.3, -6.21, 0.05], ["Mo", -7.75, -4.69, -1.56], ["Mo", -6.25, -3.09, -3.12], ["Mo", -9.34, -9.29, 3.1], ["Mo", -7.75, -7.8, 1.53], ["Mo", -6.18, -6.22, 0.01], ["Mo", -4.66, -4.65, -1.57], ["Mo", -3.14, -3.16, -3.13], ["Mo", -10.89, -13.99, 7.75], ["Mo", -9.24, -12.43, 6.28], ["Mo", -7.8, -10.88, 4.66], ["Mo", -6.23, -9.3, 3.15], ["Mo", -4.65, -7.81, 1.56], ["Mo", -1.52, -4.63, -1.55], ["Mo", -7.76, -14.05, 7.8], ["Mo", -4.68, -10.87, 4.67], ["Mo", -3.13, -9.39, 3.1], ["Mo", -1.51, -7.78, 1.59], ["Mo", -0.06, -6.21, 0.0], ["Mo", -3.14, -12.44, 6.22], ["Mo", -1.51, -10.84, 4.67], ["Mo", -0.02, -9.36, 3.11], ["Mo", -0.03, -12.44, 6.24], ["Mo", 1.61, -10.88, 4.7], ["Mo", -13.98, -4.67, 1.55], ["Mo", -12.4, -6.21, 3.13], ["Mo", -10.92, -4.64, 1.52], ["Mo", -9.32, -3.09, -0.03], ["Mo", -12.4, -9.32, 6.25], ["Mo", -10.91, -7.78, 4.71], ["Mo", -7.77, -4.65, 1.53], ["Mo", -6.22, -3.11, 0.0], ["Mo", -10.88, -10.88, 7.72], ["Mo", -9.25, -9.3, 6.24], ["Mo", -7.83, -7.73, 4.61], ["Mo", -4.66, -4.61, 1.55], ["Mo", -3.13, -3.14, 0.01], ["Mo", -7.72, -10.82, 7.74], ["Mo", -4.59, -7.75, 4.68], ["Mo", -3.14, -6.22, 3.07], ["Mo", -1.51, -4.65, 1.58], ["Mo", 0.0, -3.14, 0.03], ["Mo", -0.01, -6.23, 3.1], ["Mo", -12.48, -3.09, 3.13], ["Mo", -12.4, -6.2, 6.25], ["Mo", -10.9, -4.65, 4.68], ["Mo", -9.36, -3.14, 3.11], ["Mo", -7.76, -1.57, 1.59], ["Mo", -7.83, -4.69, 4.63], ["Mo", -6.23, -3.15, 3.15], ["Mo", -4.66, -1.54, 1.56], ["Mo", 0.01, -18.65, -6.22]]}, "run_times": ["relaxations with the learned potential PET-MAD, and not DFT, 4 runs (200 atoms): 28 to 53 s each on 4 vCPUs (AMD EPYC, Intel Xeon).", "PBEsol relaxation, in VASP, 5 runs (200 atoms): 509 to 2,303 s each on 32 vCPUs (AMD EPYC, Intel Xeon).", "r²SCAN single point with optical matrix elements, in VASP, 6 runs (200 atoms): 2,181 to 4,032 s each on 32 vCPUs (AMD EPYC, Intel Xeon).", "PBEsol single point with optical matrix elements, in VASP, 6 runs (200 atoms): 1,168 to 3,088 s each on 32 vCPUs (AMD EPYC).", "LDA single point with optical matrix elements, in VASP, 6 runs (200 atoms): 1,130 to 2,623 s each on 32 vCPUs (AMD EPYC, Intel Xeon)."]}